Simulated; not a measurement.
{"formula": "BiUSe4", "space_group": "C2/m", "property": "effective masses", "method": {"name": "r²SCAN+rVV10 without spin–orbit coupling or phonons, as the bare bands' conductivity masses, averaged over each edge's carriers at 300 K", "program": "The DFT code and BoltzTraP2 26.3.1"}, "notes": ["The layers lie in the bc plane.", "A carrier's mass is the harmonic mean over directions.", "The distance to the next band is the least at one k-point, among the states within 0.1 eV of the edge.", "The masses are averaged over magnetic domains.", "The moments are held in their order, which a real crystal may have lost at 300 K. Another order, even of nearly the same energy, can halve or double a heavy mass.", "In reality an actinide's 5f bands are much changed by spin–orbit coupling and by correlation, which are left out, so the figures for any edge that is made of them are only a rough guide.", "The remaining notes are on the crystal's structure and ground state.", "A partly filled 5f shell has several states in r²SCAN, and a calculation can end in one that is up to 0.1 eV per atom above the lowest, with another gap and another ranking of the magnetic orders.", "The ground state's moments on uranium are the spins alone, without the orbital moments that spin–orbit coupling brings. The real moments on uranium, and their order, may be quite different, or they may vanish.", "r²SCAN puts the filled 5f levels of uranium too high and the empty ones too low, so the real gap may be much wider than r²SCAN's.", "With spin–orbit coupling a gap in r²SCAN+rVV10 is usually too narrow, so it needn't be nearer the real one than the gap without.", "r²SCAN+rVV10 can choose the wrong magnetic order, or give one to a crystal that really has none."], "caution": "Some of these results are doubtful; see the notes after them.", "values": {"electron_mass_mₑ": 4.8, "electron_masses_by_direction_mₑ": {"at 13° from c": 3.1, "along b": 4.4, "at 13° from the normal to the bc plane": 12}, "electron_mass_within_layers_mₑ": 3.7, "electron_density_of_states_mass_mₑ": 4.2, "effective_density_of_conduction_states_at_300_K_per_cm3": 2.1e+20, "distance_to_the_next_conduction_band_of_its_spin_eV": 0.08, "hole_mass_mₑ": 2.8, "hole_masses_by_direction_mₑ": {"at 2° from c": 1.3, "at 2° from the normal to the bc plane": 6.0, "along b": 6.1}, "hole_mass_within_layers_mₑ": 2.2, "hole_density_of_states_mass_mₑ": 4.6, "effective_density_of_valence_states_at_300_K_per_cm3": 2.5e+20, "distance_to_the_next_valence_band_of_its_spin_eV": 0.0}, "structure": {"cell": {"a": 12.483, "b": 4.157, "c": 7.137, "beta": 101.04}, "sites": [["Bi", "2a", 0, 0, 0], ["U", "2d", 0, 0.5, 0.5], ["Se", "4i", 0.1241, 0, 0.3915], ["Se", "4i", 0.3718, 0, 0.1454]], "relaxed_in": "r²SCAN+rVV10", "starting_structure": "a calculated one from the Alexandria database"}, "ground_state": {"method": "r²SCAN+rVV10", "program": "dft", "energy_above_hull_meV_per_atom": 45, "magnetic_order": "antiferromagnetic"}, "notes_on_the_results": {"notes": ["The magnetic cell is twice as large as the crystal's primitive cell. That folds the bands, so the next band can be the same one, brought from another wavevector.", "A check of the slopes at some points suggests that the interpolation makes the holes about 9% too heavy."], "on_the_method": {"known_error": "We have no test on magnets or on bands as narrow as its electrons', whose masses depend strongly on the functional, and whose real carriers often hop as small polarons."}}, "run_times": {"this_property": ["r²SCAN+rVV10 single point with band energies, 5 runs (12 atoms, 144 k-points, spin-polarised): from 73 s (bands at 88 k-points) to 2.4 min (bands at 320 k-points) on 16 vCPUs (Intel Xeon), summing to 9.2 min.", "BoltzTraP2, band interpolation and Boltzmann transport (12 atoms, 16 bands, 619 irreducible k-points): 12 s on 4 vCPUs (AMD EPYC).", "Together these used 2.5 vCPU-hours."]}}